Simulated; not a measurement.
{"formula": "YPdSb", "space_group": "P6_3mc", "property": "Mössbauer parameters", "of": {"nucleus": "121Sb"}, "method": {"name": "r²SCAN", "program": "dft", "known_error": "In our tests its isomer shifts missed 16 measured ones by 0.5 mm/s on average, and its quadrupole couplings missed 83 measured ones of various elements, three of them Sb's, by 10% in the median."}, "notes": ["The parameters are for atoms at rest. Velocities are for the γ ray of 37.13 keV. The coupling is eQVzz, for the ground level's tabulated quadrupole moment Q of −543 mb (Stone, IAEA, INDC(NDS)-0833, 2021).", "The isomer shift is against InSb, from the density at the nucleus by a straight line that is fitted to the measured shifts of 16 sites. In our tests that line put InSb itself at +0.47 mm/s, and not at zero. How well it ranks similar crystals hasn't been tested.", "Spin–orbit coupling is left out, which can move the gradients at and beside Sb. In our tests it moved some heavy elements' by next to nothing, and Bi's in Bi₂Se₃ by over half."], "values": {"sites": {"Sb": {"isomer_shift_mm_per_s": 2.02, "quadrupole_coupling_mm_per_s": -2.91, "Vzz_1e21_V_per_m2": 6.64, "asymmetry": 0, "Vzz_axis": "along c (towards a neighbouring Pd)"}}}, "structure": {"cell": {"a": 4.575, "c": 7.451}, "sites": [["Y", "2a", 0, 0, 0], ["Pd", "2b", "1/3", "2/3", 0.1654], ["Sb", "2b", "1/3", "2/3", 0.7735]], "relaxed_in": "r²SCAN", "starting_structure": "a calculated one from the Alexandria database"}, "ground_state": {"method": "r²SCAN", "program": "dft", "energy_above_hull_meV_per_atom": 56, "magnetic_order": "none"}, "notes_on_the_results": {"notes": ["By Löwdin's projections, Sb's valence shell holds 1.49 s and 3.84 p electrons, of which the p orbital along the axis of Vzz holds 1.24 electrons, and the two across it 1.30 each on average. These counts move charge from anions to cations, so they compare only between sites with like neighbours, and to about 0.03 electron. In our tests an imbalance of under 0.2 electron followed the gradient poorly. In a few test crystals an s electron was worth about −19 mm/s of shift, and a p electron +1.", "The remaining notes are on the crystal's structure and ground state.", "The crystal lies 56 meV per atom above another structure of this formula, one from the Materials Project in space group F-43m."]}, "run_times": {"this_property": ["r²SCAN single point with electric field gradients (6 atoms, 3,564 k-points): 15 s on 16 vCPUs (Intel Xeon).", "r²SCAN single point with electric field gradients (6 atoms, 1,764 k-points): 34 s on 4 vCPUs (Intel Xeon).", "r²SCAN single point (6 atoms, 847 k-points): 25 s on 4 vCPUs (Intel Xeon).", "Together these used 7.9 vCPU-minutes."]}}